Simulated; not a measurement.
{"formula": "TiNb2Pd", "space_group": "F-43m", "property": "optical response and colour of a metal", "method": {"name": "r²SCAN", "program": "dft", "known_error": "In our tests on 21 metals, its reflectance near 633 nm missed the measured one by 4 percentage points in the median, but by 19 to 28 in copper, TiN and AuAl₂, and in an earlier test by 38 in VN."}, "notes": ["The spectrum is that of independent particles, without local fields or spin–orbit coupling. The free electrons' damping isn't calculated, but taken as 0.1 eV. The transitions between bands are smeared by 0.1 eV, and their lifetimes, which would smooth peaks and dips, are left out.", "A reflectance is a flat surface's at normal incidence, and the colour is that of its mirror reflection in daylight. They and ε are means over polarisations. The film is free-standing and has that mean ε, and the sunlight is AM1.5G. The sphere is far smaller than the wavelength, and a value for a range is a mean over photon energy. The dip is the lowest clear local minimum from 390 to 750 nm, and its place is only rough.", "The lowest plasmon is taken as the first energy at which ε₁ rises through zero with an ε₂ under 2, or under 5 if that zero is sharp. The strongest peak of energy loss can lie far higher. Over 8 eV ε₁ often grazes zero, so the plasmon can be many eV wide, and another zero could have counted. Its energy hasn't been tested against measurement."], "structure": {"cell": {"a": 6.425}, "sites": [["Ti", "4a", 0, 0, 0], ["Nb", "4b", 0.5, 0.5, 0.5], ["Nb", "4c", 0.25, 0.25, 0.25], ["Pd", "4d", 0.75, 0.75, 0.75]], "relaxed_in": "r²SCAN", "starting_structure": "a calculated one from the Open Quantum Materials Database"}, "values": {"unscreened_plasma_energy_of_free_electrons_eV": 3.47, "lowest_plasmon_eV": 10.21, "interband_onset_eV": null, "reflectance_percent": {"450 nm": 67, "550 nm": 76, "633 nm": 73, "650 nm": 71}, "permittivity_at_633_nm": {"ε1": -16, "ε2": 54}, "dip_in_reflectance": {"wavelength_nm": 700, "reflectance_percent": 67}, "interband_ε2": {"0.5 eV": 101, "0.75 eV": 95, "1 eV": 79, "1.25 eV": 62, "1.5 eV": 59, "2 eV": 51, "3 eV": 19, "5 eV": 14}, "plasmonic_quality_−ε1/ε2_at_633_nm": 0.29, "colour_CIELAB": {"L*": 89, "a*": -2, "b*": 6, "C*": 6}, "sunlight_absorbed_by_an_opaque_piece_percent": 29, "daylight_through_a_10_nm_film_percent": 10, "absorption_of_a_small_sphere_in_water_um2_per_um3": {"400 to 700 nm": 8.9, "700 to 1350 nm": 2.4}, "mean_interband_ε2_from_800_to_2500_nm": 78}, "ground_state": {"method": "r²SCAN", "program": "dft", "energy_above_hull_meV_per_atom": 112, "magnetic_order": "none"}, "notes_on_the_results": {"notes": ["The mean ε₁ first rises through zero at 0.33 eV, but with an ε₂ of 149 that is too damped to count as a plasmon. The lowest zero that is sharp, or has little loss, is the plasmon at 10.21 eV.", "Up to 8 eV, the mean ε₂ of the transitions between bands has a local peak of 14 at 4.9 eV. It is already over 1 at 0.3 eV, the lowest energy that is looked at, so no onset is given. A clear window, in which it stays under 1 just above the plasmon, is looked for only where the plasmon lies under 5 eV.", "Between 0.5 and 5 eV, a small sphere of it in water absorbs with its most prominent peak at 4.01 eV, where its cross-section for each volume is 50 μm² per μm³ and ε is −3.7 + 8.5i. The sphere's plasmon needs ε₁ near −3.5 and a small ε₂."]}, "run_times": {"this_property": ["r²SCAN single point with independent-particle optics (4 atoms, 1,024 k-points, 71 bands, k·p interpolation between the k-points): 39 s on 4 vCPUs (Intel Xeon)."]}}